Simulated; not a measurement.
{"formula": "HfZrO4", "space_group": "P2_1", "property": "a dopant's or impurity's charge states, levels and formation energy", "of": {"defect": "interstitial Ag"}, "series": ["Guests between the atoms in HfZrO4 (P2_1)", "Ag between the atoms in different crystals"], "results": {"r²SCAN": {"method": {"name": "r²SCAN supercell at one k-point, searched from several starting structures in PBEsol, corrected for its size, and set against HSE06's band edges, with the energies of the states that are stable or nearly so from a larger supercell of 192 atoms", "program": "VASP 6.6.1 for the supercells and the alignment of the band edges, and our DFT code for the host's permittivities, gap in HSE06 and competing phases, with our own scripts for the search, the relaxations and the size correction", "known_error": "As it's run here, against 10 measured levels of interstitials (all in Si or Ge), this method was 0.08 eV off on average, or 7% of the gap (18% at worst), where guessing mid-gap is 27% off. Any that it didn't find in the gap (2) count as at its edge. That passed our mark. As it's run here, against 33 measured levels of 4d and 5d metals on a site (21 in Si or Ge), this method was 0.18 eV off on average, or 14% of the gap (35% at worst), and mostly too high, where guessing mid-gap is 26% off. Any that it didn't find in the gap (5) count as at its edge. That passed our mark. The tests of the method as it's run here weren't blind: the calculation, and our rules for which values count, were refined after results on those cases had been seen, though nothing was fitted to them. Formation energies were checked only for 8 interstitial 3d metals in Si, and were 0.43 eV (16%) from measured ones on average, and mostly too low.", "formation_energies": "They are VASP's, all raised by 0.01 eV, which is our DFT code's difference from it on single points at a charge of +1, each with its own elements. That is because VASP's PAW files here are lighter."}, "values": {"host_band_gap_in_HSE06_eV": 5.71, "stable_charges": [3, 2, 1, -1], "further_charges_may_be_stable": true, "transition_levels": [{"charges": "+3/+2", "above_valence_band_eV": 0.96, "below_conduction_band_eV": 4.74}, {"charges": "+2/+1", "above_valence_band_eV": 1.42, "below_conduction_band_eV": 4.29}, {"charges": "+1/-1", "above_valence_band_eV": 4.22, "below_conduction_band_eV": 1.49}], "formation_energy_with_fermi_level_at_valence_band_top_eV": {"+3": 0.45, "+2": 1.42, "+1": 2.84, "0": 7.38, "-1": 11.28}, "formation_energy_with_fermi_level_in_mid_gap_eV": 5.69, "growth_for_these_energies": {"favours_the_defect": "most", "chemical_potentials_from_elements_at_0_K_eV": {"Ag": 0.0}, "in_equilibrium_with": ["elemental Ag"]}, "unpaired_electrons": {"+3": 0, "+2": 1, "+1": 0, "-1": 0}, "capture_of_a_carrier": {"charge_before": -1, "captures": "hole", "zero_phonon_line_eV": 3.89, "relaxation_energy_eV": 1.28, "mean_phonon_energy_meV": null, "huang_rhys_factor": null, "classical_barrier_to_nonradiative_capture_eV": null, "emission_peak_if_radiative_eV": 2.62, "emission_width_at_300_K_eV": null}}, "bader_charges": {"method": "Bader's partition of r²SCAN's density in our DFT code, on VASP's structures and spins, in units of e. They are usually much smaller than formal charges.", "by_the_cell's_charge": {"+3": {"guest": 1.06, "nearest_neighbours": [{"element": "O", "count": 5, "mean_charge": -1.21, "in_the_perfect_crystal": -1.36}]}, "+2": {"guest": 0.81, "nearest_neighbours": [{"element": "O", "count": 5, "mean_charge": -1.27, "in_the_perfect_crystal": -1.36}]}, "+1": {"guest": 0.53, "nearest_neighbours": [{"element": "O", "count": 6, "mean_charge": -1.33, "in_the_perfect_crystal": -1.36}]}, "−1": {"guest": -0.23, "nearest_neighbours": [{"element": "Hf", "count": 1, "mean_charge": 2.58, "in_the_perfect_crystal": 2.74}, {"element": "Zr", "count": 3, "mean_charge": 2.55, "in_the_perfect_crystal": 2.69}, {"element": "O", "count": 7, "mean_charge": -1.35, "in_the_perfect_crystal": -1.36}]}, "−3": {"guest": -0.83, "nearest_neighbours": [{"element": "Hf", "count": 2, "mean_charge": 2.49, "in_the_perfect_crystal": 2.74}, {"element": "Zr", "count": 1, "mean_charge": 2.35, "in_the_perfect_crystal": 2.69}, {"element": "O", "count": 5, "mean_charge": -1.37, "in_the_perfect_crystal": -1.36}]}}}, "second_code": {"method": "Our DFT code repeated the stable states in r²SCAN as single points on VASP's structures and spins, with its own PAW files and its own energies of the elements. It then searched each for a lower electronic state, with the spin free and the atoms held. The structures, the band edges, any change in a larger supercell and any hydrogen-like estimate are taken from the first calculation, so those aren't checked.", "levels_above_valence_band": {"(+3/+2)": {"VASP_eV": 0.96, "dft_eV": 0.97, "difference_as_percent_of_the_gap": 0.1}, "(+2/+1)": {"VASP_eV": 1.42, "dft_eV": 1.43, "difference_as_percent_of_the_gap": 0.1}, "(+1/−1)": {"VASP_eV": 4.22, "dft_eV": 4.21, "difference_as_percent_of_the_gap": -0.2}}, "formation_energy_from_the_elements_in_mid_gap": {"VASP_eV": 5.68, "dft_eV": 5.69, "difference_as_percent": 0.2}, "search_by_charge": {"+3": "It found no state more than 0.05 eV lower.", "+2": "It found no state more than 0.05 eV lower.", "+1": "It found no state more than 0.05 eV lower.", "−1": "It found no state more than 0.05 eV lower.", "−3": "It found no state more than 0.05 eV lower."}}, "g0w0": {"method": "Our DFT code ran G₀W₀ from r²SCAN, without spin–orbit coupling, on the host's own cell, with a k-mesh of 3×3×3, and on the defect's closed shells, with the supercell's 96 sites and one k-point. A closed shell's quasiparticle gives the level with the atoms held, and our own code corrects that for the cell's size, taking its charge as a point. VASP's energy of the relaxation that follows is added where an electron leaves, and subtracted where one arrives. A level that takes several electrons at once is the mean of its steps. These levels weren't converged in the cell's size or checked against measurements, and a d or f level can depend strongly on the functional from which G₀W₀ starts.", "host's_gap_eV": 6.01, "levels": {"(+3/+2)": {"r²SCAN's_level_as_percent_of_HSE06's_gap": 17, "G₀W₀'s_level_above_its_valence_band_eV": 0.77, "as_percent_of_its_gap": 13, "steps": [{"from_charge": 3, "to_charge": 2, "G₀W₀'s_level_with_the_atoms_held_eV": 1.86, "r²SCAN's_relaxation_energy_eV": 1.0, "change_in_a_larger_supercell_eV": -0.08}]}, "(+2/+1)": {"r²SCAN's_level_as_percent_of_HSE06's_gap": 25, "G₀W₀'s_level_above_its_valence_band_eV": 1.22, "as_percent_of_its_gap": 20, "steps": [{"from_charge": 1, "to_charge": 2, "G₀W₀'s_level_with_the_atoms_held_eV": 0.4, "r²SCAN's_relaxation_energy_eV": 0.84, "change_in_a_larger_supercell_eV": -0.02}]}, "(+1/−1)": {"r²SCAN's_level_as_percent_of_HSE06's_gap": 74, "G₀W₀'s_level_above_its_valence_band_eV": 4.4, "as_percent_of_its_gap": 73, "steps": [{"from_charge": 1, "to_charge": 0, "G₀W₀'s_level_with_the_atoms_held_eV": 5.59, "r²SCAN's_relaxation_energy_eV": 0.73, "change_in_a_larger_supercell_eV": -0.01}, {"from_charge": -1, "to_charge": 0, "G₀W₀'s_level_with_the_atoms_held_eV": 2.75, "r²SCAN's_relaxation_energy_eV": 1.28, "change_in_a_larger_supercell_eV": -0.08}]}}}}, "HSE06": {"method": {"name": "HSE06 supercell at one k-point, with the atoms relaxed from where r²SCAN left them after a search in PBEsol, and corrected for its size, with r²SCAN's changes of energy in a larger supercell of 192 atoms", "program": "Our DFT code, after the semilocal runs in VASP 6.6.1, with our own scripts for the search, the relaxations and the size correction", "known_error": "As it's run here, against 9 measured levels of interstitials (all in Si or Ge), this method was 0.13 eV off on average, or 12% of the gap (28% at worst), where guessing mid-gap is 26% off. Any that it didn't find in the gap (2) count as at its edge. That missed our pass mark, since it lacked over a fifth of the levels. It gave no value for 1 more. As it's run here, against 33 measured levels of 4d and 5d metals on a site (21 in Si or Ge), this method was 0.12 eV off on average, or 10% of the gap (32% at worst), and mostly too high, where guessing mid-gap is 26% off. Any that it didn't find in the gap (6) count as at its edge. That passed our mark. The tests of the method as it's run here weren't blind: the calculation, and our rules for which values count, were refined after results on those cases had been seen, though nothing was fitted to them."}, "values": {"host_band_gap_eV": 5.74, "stable_charges": [3, 2, 1, -1], "further_charges_may_be_stable": true, "transition_levels": [{"charges": "+3/+2", "above_valence_band_eV": 0.81, "below_conduction_band_eV": 4.92}, {"charges": "+2/+1", "above_valence_band_eV": 1.29, "below_conduction_band_eV": 4.44}, {"charges": "+1/-1", "above_valence_band_eV": 4.34, "below_conduction_band_eV": 1.39}]}}, "DD-RSH-CAM": {"method": {"name": "DD-RSH-CAM supercell at one k-point, with the atoms relaxed from where r²SCAN left them after a search in PBEsol, and corrected for its size, with r²SCAN's changes of energy in a larger supercell of 192 atoms", "program": "Our DFT code, after the semilocal runs in VASP 6.6.1, with our own scripts for the search, the relaxations and the size correction", "known_error": "As it's run here, against 9 measured levels of interstitials (all in Si or Ge), this method was 0.23 eV off on average, or 20% of the gap (54% at worst), and mostly too high, where guessing mid-gap is 26% off. Any that it didn't find in the gap (2) count as at its edge. That missed our pass mark, since it lacked over a fifth of the levels. It gave no value for 1 more. As it's run here, against 31 measured levels of 4d and 5d metals on a site (21 in Si or Ge), this method was 0.17 eV off on average, or 13% of the gap (32% at worst), and mostly too high, where guessing mid-gap is 25% off. Any that it didn't find in the gap (6) count as at its edge. That passed our mark. It gave no value for 2 more. The tests of the method as it's run here weren't blind: the calculation, and our rules for which values count, were refined after results on those cases had been seen, though nothing was fitted to them."}, "values": {"host_band_gap_eV": 6.72, "stable_charges": [3, 2, 1, -1], "further_charges_may_be_stable": true, "transition_levels": [{"charges": "+3/+2", "above_valence_band_eV": 1.26, "below_conduction_band_eV": 5.47}, {"charges": "+2/+1", "above_valence_band_eV": 1.85, "below_conduction_band_eV": 4.87}, {"charges": "+1/-1", "above_valence_band_eV": 5.08, "below_conduction_band_eV": 1.64}]}}}, "agreement": "The functionals r²SCAN, HSE06 and DD-RSH-CAM agree that this defect can turn positive (a donor level) or negative (an acceptor level), and that it is stable at a charge of +3, +2, +1 and −1. A level counts here however deep it is, and needn't dope the crystal. Further charges may be stable in each. Of the levels that can be compared, (+2/+1) differs most: r²SCAN, HSE06 and DD-RSH-CAM put it 25%, 22% and 28% of the way up their gaps, and differ by 6% of the gap. These results aren't independent: the hybrids start from r²SCAN's structures and spins, or from each other's, and try no other charge, and r²SCAN takes HSE06's band edges.", "formation_energy_from_the_elements_in_mid_gap": {"about": "The guest comes from its element at 0 K, and any atom that it replaces returns to its own, so no compound limits their chemical potentials. The Fermi level is in the middle of HSE06's gap, and each method has its own lowest charge there. The elements have r²SCAN's structures and magnetic orders in each method, but for weak moments and moves worth under 0.05 eV, and any change that r²SCAN found in a larger supercell is added in each. Unless it's noted otherwise, the r²SCAN and rev-vdW-DF2 values are VASP's, shifted by our DFT code's difference from it on single points in r²SCAN. The HSE06 value comes from the same code and supercells as its levels, with no dispersion forces. The rev-vdW-DF2 value comes from single points in VASP on r²SCAN's structures and spins, at each charge within 0.5 eV of the lowest in r²SCAN. HSE06's and rev-vdW-DF2's formation energies haven't been checked against measurements.", "r²SCAN": {"program": "VASP, shifted towards our DFT code", "charge": 1, "energy_eV": 5.69}, "HSE06": {"program": "our DFT code", "charge": 1, "energy_eV": 5.8, "by_charge_with_fermi_level_at_valence_band_top_eV": {"+3": 0.83, "+2": 1.64, "+1": 2.93, "−1": 11.61}}, "rev-vdW-DF2": {"program": "VASP, shifted towards our DFT code", "charge": 1, "energy_eV": 5.67}, "agreement": {"on_the_sign": "they agree", "spread_eV": 0.13, "spread_as_percent_of_the_mean_size": 2}}, "explaining_quantities": {"about": "These are for the first supercell, and the charges that came out stable, except those whose energy is only an estimate. Each functional relaxes from the last one's structure, and stops once it's predicted to gain under 8 meV more (16 in r²SCAN, after its first step), so distances may be a few hundredths of an Å off its own minimum, or still the last one's. One k-point can split bonds that should be equal, by as much as 6% for a soft centre in a narrow gap, and so a splitting of that size doesn't show a real distortion. A guest's move off its site may be false too. Orbitals are Kohn–Sham ones at the supercell's one k-point, which misses the band edges, and count from that functional's own valence-band top with no correction for the cell's charge, so they aren't transition levels. The nearest atoms needn't all be bonded.", "host_band_edges_on_r²SCAN's_structure_with_the_mean_potentials_aligned": {"r²SCAN": {"valence_band_top_eV": 0.0, "conduction_band_bottom_eV": 4.57}, "HSE06": {"valence_band_top_eV": -0.73, "conduction_band_bottom_eV": 4.98}}, "host_static_permittivity_in_r²SCAN_principal_values": [20.5, 24.6, 25.8], "r²SCAN": {"moments_and_shares": "within VASP's atomic spheres", "by_charge": {"+3": {"nearest_atoms_Å": {"O": [1.94, 1.95, 2.0, 2.03, 2.35]}, "largest_move_of_a_host_atom_Å": 0.37, "the_cell's_moment_μB": 0, "highest_filled_orbital": {"eV": -0.12, "percent_on_the_guest": 12}, "lowest_empty_orbital": {"eV": 0.97, "percent_on_the_guest": 39}}, "+2": {"no_atom_moved_in_this_functional": true, "nearest_atoms_Å": {"O": [2.01, 2.04, 2.15, 2.15, 2.36, 2.49]}, "largest_move_of_a_host_atom_Å": 0.35, "the_cell's_moment_μB": 1, "moment_on_the_guest_μB": 0.35, "highest_filled_orbital": {"eV": 0.35, "percent_on_the_guest": 35}, "lowest_empty_orbital": {"eV": 1.17, "percent_on_the_guest": 42}}, "+1": {"no_atom_moved_in_this_functional": true, "nearest_atoms_Å": {"O": [2.09, 2.14, 2.2, 2.34, 2.35, 2.54], "Hf": [2.57]}, "largest_move_of_a_host_atom_Å": 0.41, "the_cell's_moment_μB": 0, "highest_filled_orbital": {"eV": 0.69, "percent_on_the_guest": 41}, "lowest_empty_orbital": {"eV": 4.33, "percent_on_the_guest": 9}}, "-1": {"no_atom_moved_in_this_functional": true, "nearest_atoms_Å": {"O": [2.33, 2.44, 2.47, 2.47, 2.51, 2.71, 2.81, 2.88], "Zr": [2.49, 2.68, 2.75], "Hf": [2.68]}, "largest_move_of_a_host_atom_Å": 1.97, "the_cell's_moment_μB": 0, "highest_filled_orbital": {"eV": 2.33, "percent_on_the_guest": 28}, "lowest_empty_orbital": {"eV": 4.29, "percent_on_the_guest": 8}}, "-3": {"is_settled": false, "nearest_atoms_Å": {"O": [2.35, 2.48, 2.48, 2.83, 2.85], "Hf": [2.45, 2.57, 2.9], "Zr": [2.51]}, "largest_move_of_a_host_atom_Å": 2.8, "the_cell's_moment_μB": 0, "highest_filled_orbital": {"eV": 3.6, "percent_on_the_guest": 16}, "lowest_empty_orbital": {"eV": 4.52, "percent_on_the_guest": 3}}}}, "HSE06": {"moments_and_shares": "Hirshfeld's and Voronoi's, in our DFT code", "by_charge": {"+3": {"nearest_atoms_Å": {"O": [1.92, 1.92, 1.96, 2.0, 2.35]}, "largest_move_of_a_host_atom_Å": 0.39, "the_cell's_moment_μB": 0, "highest_filled_orbital": {"eV": -0.11, "percent_on_the_guest": 8}, "lowest_empty_orbital": {"eV": 2.25, "percent_on_the_guest": 36}}, "+2": {"nearest_atoms_Å": {"O": [2.0, 2.03, 2.13, 2.14, 2.36, 2.48]}, "largest_move_of_a_host_atom_Å": 0.34, "the_cell's_moment_μB": 1, "moment_on_the_guest_μB": 0.4, "highest_filled_orbital": {"eV": 0.35, "percent_on_the_guest": 27}, "lowest_empty_orbital": {"eV": 2.4, "percent_on_the_guest": 39}}, "+1": {"nearest_atoms_Å": {"O": [2.1, 2.15, 2.2, 2.34, 2.35, 2.51], "Hf": [2.57]}, "largest_move_of_a_host_atom_Å": 0.41, "the_cell's_moment_μB": 0, "highest_filled_orbital": {"eV": 0.7, "percent_on_the_guest": 32}, "lowest_empty_orbital": {"eV": 5.54, "percent_on_the_guest": 8}}, "-1": {"nearest_atoms_Å": {"O": [2.31, 2.42, 2.45, 2.48, 2.49, 2.71, 2.79], "Zr": [2.48, 2.68, 2.75], "Hf": [2.69]}, "largest_move_of_a_host_atom_Å": 1.95, "the_cell's_moment_μB": 0, "highest_filled_orbital": {"eV": 2.87, "percent_on_the_guest": 28}, "lowest_empty_orbital": {"eV": 5.42, "percent_on_the_guest": 9}}, "-3": {"is_settled": false, "nearest_atoms_Å": {"O": [2.33, 2.47, 2.48, 2.84, 2.86], "Hf": [2.46, 2.57, 2.9], "Zr": [2.52]}, "largest_move_of_a_host_atom_Å": 2.8, "the_cell's_moment_μB": 0, "highest_filled_orbital": {"eV": 4.15, "percent_on_the_guest": 19}, "lowest_empty_orbital": {"eV": 5.65, "percent_on_the_guest": 3}}}}, "DD-RSH-CAM": {"moments_and_shares": "Hirshfeld's and Voronoi's, in our DFT code", "by_charge": {"+3": {"nearest_atoms_Å": {"O": [1.92, 1.92, 1.95, 1.98, 2.34]}, "largest_move_of_a_host_atom_Å": 0.41, "the_cell's_moment_μB": 0, "highest_filled_orbital": {"eV": -0.11, "percent_on_the_guest": 7}, "lowest_empty_orbital": {"eV": 3.32, "percent_on_the_guest": 37}}, "+2": {"nearest_atoms_Å": {"O": [2.0, 2.04, 2.12, 2.13, 2.36, 2.46]}, "largest_move_of_a_host_atom_Å": 0.34, "the_cell's_moment_μB": 1, "moment_on_the_guest_μB": 0.41, "highest_filled_orbital": {"eV": 0.2, "percent_on_the_guest": 22}, "lowest_empty_orbital": {"eV": 3.58, "percent_on_the_guest": 41}}, "+1": {"nearest_atoms_Å": {"O": [2.11, 2.17, 2.2, 2.33, 2.35, 2.46], "Hf": [2.58]}, "largest_move_of_a_host_atom_Å": 0.39, "the_cell's_moment_μB": 0, "highest_filled_orbital": {"eV": 0.62, "percent_on_the_guest": 29}, "lowest_empty_orbital": {"eV": 6.53, "percent_on_the_guest": 8}}, "-1": {"nearest_atoms_Å": {"O": [2.31, 2.42, 2.44, 2.46, 2.52, 2.71, 2.76, 2.87], "Zr": [2.5, 2.69, 2.76], "Hf": [2.71]}, "largest_move_of_a_host_atom_Å": 1.94, "the_cell's_moment_μB": 0, "highest_filled_orbital": {"eV": 3.31, "percent_on_the_guest": 28}, "lowest_empty_orbital": {"eV": 6.42, "percent_on_the_guest": 9}}, "-3": {"is_settled": false, "nearest_atoms_Å": {"O": [2.32, 2.46, 2.48, 2.84, 2.85], "Hf": [2.47, 2.58], "Zr": [2.53]}, "largest_move_of_a_host_atom_Å": 2.79, "the_cell's_moment_μB": 0, "highest_filled_orbital": {"eV": 4.58, "percent_on_the_guest": 19}, "lowest_empty_orbital": {"eV": 6.63, "percent_on_the_guest": 4}}}}}, "structure": {"host": {"relaxed_in": "r²SCAN", "relaxed_by": "our DFT code", "cell": {"a": 5.051, "b": 5.078, "c": 5.266, "beta": 90.03}, "sites": [["Hf", "2a", 0.2324, 0, 0.032], ["Zr", "2a", 0.234, 0.501, 0.4687], ["O", "2a", 0.0368, 0.2497, 0.7328], ["O", "2a", 0.0386, 0.7501, 0.7708], ["O", "2a", 0.428, 0.1385, 0.3663], ["O", "2a", 0.4337, 0.6431, 0.1328]], "starting_structure": "an ordered model of a disordered alloy, made by putting other elements into a structure from the Materials Project or the Crystallography Open Database and relaxing it with the learned potential PET-OMat"}, "defect_in_r²SCAN": {"supercell_vectors_Å": [[-0.005, 0.0, 10.532], [10.099, 0.0, 5.265], [-0.002, 10.155, 5.266]], "the_16_nearest_atoms_from_the_guest_by_charge_Å": {"+3": [["O", -1.01, 1.09, -1.25], ["O", 1.28, -0.91, 1.15], ["O", 1.18, 1.52, 0.54], ["O", -1.39, -1.48, 0.08], ["O", -1.59, 0.91, 1.48], ["O", 1.58, -1.09, -1.63], ["Zr", 0.13, 0.27, 2.65], ["Hf", 0.18, -2.59, -0.86], ["Hf", 2.75, 0.19, -0.38], ["Hf", -2.76, 0.31, -0.34], ["O", 1.46, 1.51, -1.97], ["O", -0.77, -1.6, -2.47], ["Hf", 0.24, 2.94, -0.76], ["Zr", 0.2, 0.23, -3.1], ["O", -0.81, -1.56, 2.9], ["O", 1.24, -3.52, 0.63]], "+2": [["O", -1.01, 1.21, -1.25], ["O", 1.4, -0.87, 1.21], ["O", -1.45, -1.57, 0.17], ["O", 1.23, 1.61, 0.72], ["O", -1.55, 0.95, 1.52], ["O", 1.63, -1.05, -1.56], ["Hf", 0.2, -2.53, -0.77], ["Zr", 0.23, 0.33, 2.63], ["Hf", -2.7, 0.35, -0.28], ["Hf", 2.74, 0.25, -0.26], ["O", 1.52, 1.55, -1.85], ["O", -0.74, -1.55, -2.39], ["Zr", 0.24, 0.29, -2.99], ["Hf", 0.28, 2.96, -0.66], ["O", -0.74, -1.52, 2.93], ["O", 1.26, -3.48, 0.71]], "+1": [["O", -0.93, 1.41, -1.24], ["O", 1.57, -0.76, 1.25], ["O", -1.39, -1.69, 0.23], ["O", -1.43, 1.04, 1.54], ["O", 1.35, 1.73, 0.84], ["O", 1.77, -0.98, -1.54], ["Hf", 0.31, -2.45, -0.72], ["Hf", -2.58, 0.48, -0.26], ["Zr", 0.38, 0.44, 2.61], ["Hf", 2.79, 0.36, -0.19], ["O", -0.63, -1.45, -2.34], ["O", 1.65, 1.64, -1.77], ["Zr", 0.35, 0.39, -2.91], ["Hf", 0.38, 3.01, -0.59], ["O", -0.61, -1.42, 2.95], ["O", 1.37, -3.38, 0.77]], "-1": [["O", -1.49, 1.25, 1.27], ["O", 1.26, 0.33, 2.06], ["O", 1.56, 1.89, 0.23], ["O", -1.54, -1.33, 1.4], ["Zr", 2.48, -0.04, 0.14], ["O", 1.28, -2.09, 0.56], ["Zr", -0.46, 2.64, -0.14], ["Hf", -0.62, -0.12, -2.61], ["O", -1.91, 1.23, -1.47], ["Zr", -0.53, -2.68, -0.34], ["O", -2.02, -1.4, -1.35], ["O", 0.42, -1.93, -2.1], ["Zr", -2.9, -0.05, 0.1], ["Hf", -0.57, -0.1, 2.87], ["O", 1.12, 0.68, -3.25], ["O", 3.21, -1.3, -1.33]], "-3, not settled": [["O", 1.58, 0.96, 1.44], ["Hf", -2.37, -0.44, 0.42], ["O", 1.99, 0.95, -1.12], ["O", -1.17, 0.22, 2.18], ["Zr", 0.45, -0.55, -2.41], ["Hf", 0.69, 2.48, 0.07], ["O", -1.23, -2.4, 0.87], ["O", 1.67, -1.64, 1.62], ["Hf", 0.62, -2.84, 0.0], ["O", 2.2, -1.67, -1.1], ["Hf", 2.95, -0.37, 0.36], ["Zr", 0.63, -0.39, 3.03], ["O", -1.58, -0.88, -2.66], ["O", -1.01, 2.97, 1.0], ["O", -0.07, -2.69, -1.91], ["O", -3.11, 0.89, -1.15]]}}}, "notes": {"on all the methods": ["Charges from +3 to −3 were calculated, in a supercell of 96 atoms whose images lie 10.5 Å apart. There, at one mean-value k-point, away from Γ, VASP relaxed 249 defect structures with PBEsol, and then, with r²SCAN, the best at each charge that the defect held. A relaxation stops, often at its first step in the second functional, once it is predicted to gain under 4 meV more in the first or 8 meV in the second (16 after its first step), and that gain is counted. One that runs out of steps may have up to 50 meV left. The size correction (after Kumagai and Oba) uses a static permittivity of 20 to 26 by axis. Of the structures in PBEsol, 168 began from random places, at charges of +3, +2, +1, 0, −1, −2 and −3. An earlier best structure at each such charge was also relaxed further in PBEsol, towards a tolerance of 0.2 meV. Where PBEsol left other forms near the best there, the lowest few were relaxed in r²SCAN too. Last, seven in PBEsol began from the best structure of a nearby charge. That stage, with its finds carried to nearby charges, lowered the first supercell's own state by 0.10 eV at −1, 0.10 eV at −2 and 0.34 eV at −3. Since the first supercell's size can decide between close structures, three more of them, at charges of +1, −1 and −3, were relaxed in r²SCAN in a larger one too. No clearly lower state came of that.", "No charge more positive than +3 was calculated, though it may reach one, so a level may be missing, and the formation energy too high.", "Only its likeliest places and some random ones were calculated, so a lower one may have been missed.", "A guest that takes a host atom's site, and leaves that atom between the others, can count as this defect too, but the search often misses such forms. The values aren't compared with those of the two as separate defects, which may cost less.", "Only the nearest neighbours are listed, so longer bonds may be left out.", "Every value leaves out spin–orbit coupling, which in r²SCAN narrows the host's gap by 0.03 eV (1%).", "The host was relaxed with its symmetry kept. On a coarser k-mesh that both codes took, VASP's gap with the supercell's PAW files differs from our DFT code's in HSE06 by −0.027 eV (−0.5%), and in DD-RSH-CAM by −0.045 eV (−0.7%). The conduction-band bottom is set by our DFT code's gap, so depths below it from VASP's cells would change by as much against VASP's own.", "DD-RSH-CAM's share of exact exchange comes from the electronic permittivity in r²SCAN, and wasn't made self-consistent. Fitted to the screening in the random-phase approximation on r²SCAN's bands, its inverse range is 1.51 Å⁻¹.", "The search can still miss a lower structure. In 91 settled defects of a random sample, twelve further random starting structures at each charge that they held lowered the least energy at some Fermi level by over 0.1 eV in 11, in r²SCAN's first supercell. The median of those falls was 0.4 eV (17% of the gap), and the largest 1.9 eV. Counting unstable charges too, 27 of 424 states fell by over 0.1 eV. This record's search had one more round than was tested there, and how often that still misses a structure wasn't measured.", "At a charge of −1, −2 and −3, the search's last stage replaced its earlier state, for a gain of under 0.5 eV. That earlier state could still be the lower in a larger supercell or a hybrid.", "To scale any error here, 0.1 eV is 1.8% of this crystal's gap in HSE06. The tests and other runs of ours that the methods' notes cite mostly used earlier builds of the programs."], "on r²SCAN": ["Aligned by the mean electrostatic potential, HSE06's valence-band top lies 0.73 eV below r²SCAN's, and its conduction-band bottom 0.41 eV above r²SCAN's, whose gap is 4.57 eV with the supercell's settings. Unless it is said below, a deep level stays put while those edges move, so its depth changes by that edge's shift.", "With r²SCAN, VASP also relaxed the states that are stable or nearly so in a larger supercell, of 192 atoms whose images lie 14.3 Å apart, and corrected them likewise. That changed their energies by +0.07 eV at +3, −0.02 eV at +2, −0.04 eV at +1, −0.05 eV at 0, −0.12 eV at −1, −0.10 eV at −2 and −0.15 eV at −3. The results include those changes, while the structures and the relaxation that follows a capture are the first cell's. Any other charge takes the change of the nearest one that was repeated. Counting from the valence-band top, the first cell alone gave (+3/+2) at 1.05 eV; (+2/+1) at 1.44 eV; (+1/−1) at 4.26 eV; (−1/−2) at 4.95 eV; (−2/−3) at 4.96 eV. Not all of that is settled.", "The level (+1/−1) takes more than one electron at once (negative U), and there the charge 0 lies 0.32 eV higher.", "At a charge of +1, it has 6 O at 2.09 to 2.54 Å. At a charge of +2, with one unpaired electron and 52% of the atoms' spin on one Ag and one O, it has 5 O at 2.01 to 2.36 Å. At a charge of +3, it has 5 O at 1.94 to 2.35 Å. At a charge of −1, it has 7 O at 2.33 to 2.81 Å, 3 Zr at 2.49 to 2.75 Å and 1 Hf at 2.68 Å, and one O atom has moved 2.0 Å away from it. At a charge of −3, it has 5 O at 2.35 to 2.85 Å, 2 Hf at 2.45 to 2.57 Å and 1 Zr at 2.51 Å, and one O atom has moved 2.8 Å away from it.", "At a charge of −1 the defect can capture a hole from the valence-band top, which frees 3.89 eV. The atoms then rearrange, by 34.4 amu^½ Å in mass-weighted distance, and give 1.28 eV to phonons, so the emission peaks at 2.62 eV. Of that relaxation, 0.30 eV is the correction for the cell's size, mostly for the ions' polarisation beyond it. The motion and its forces are only those within the cell. An atom moves by 1.5 Å or more, even to the nearest copy of the final structure. Any error in HSE06's gap passes into these energies. So this capture's relaxation probably includes a step from one well to another, which one pair of parabolas doesn't describe, and no phonon energy, Huang–Rhys factor, barrier or width is given. This capture is at the level (0/−1), 3.89 eV above the valence-band top and 1.81 eV below the conduction-band bottom. That isn't among the levels above, since the state at a charge of 0 misses being stable by 0.32 eV where it comes nearest. In that state, with one unpaired electron and 58% of the atoms' spin on one Zr, one Ag and one Hf, it has 6 O at 2.21 to 2.66 Å and 2 Hf at 2.58 Å, and one O atom has moved 0.7 Å away from it. This isn't the light of a transition within Ag's own d or f shells, which wasn't calculated. The hole is taken from its band's edge, though by this method it first traps itself in this crystal, by 0.58 eV, which would lower the zero-phonon line by as much. In our tests of an earlier version of this method in GaN, emission peaks were 0.15 to 0.9 eV too low, or 4 to 26% of its gap.", "Where Ag has a partly filled d or f shell, its levels are less sure, since r²SCAN misplaces such a shell.", "A charge more negative than −1 would be unusual for this defect, and isn't counted. Its last electrons may be trapped on the host's atoms beside it. Whether a charge more negative than −1 is stable isn't known, since that turns on an energy that this method can't give.", "These numbers aren't settled, and are only for information. With the Fermi level at the valence-band top, the formation energy came out at 16.25 eV at a charge of −2 and 21.16 eV at −3. Counted from the valence-band top, the runs put the level (−1/−3) at 4.94 eV.", "HSE06 often makes so wide a gap too narrow, by a few tenths of an eV or, in the widest, by over 2 eV, so levels may lie further from one edge or both than is given, and one just inside the true gap may be missed. The edges' error also passes into the formation energies of charged states, and of those with a shallow or localised carrier.", "The chemical potentials rest on energies at 0 K in r²SCAN, by our DFT code, of the elements, the host and any competing phases, each relaxed within its symmetry and searched for lower magnetic states in small cells. Those phases were picked from lists of known and predicted crystals by earlier calculations and learned potentials' estimates, so one may have been missed. Unmeasured cells that seem to be only the host with a little of the guest weren't counted.", "At a charge of −3 it has in effect taken one O's site in the first supercell, so the atom without a site is the host's.", "At a charge of −1 it has pushed one O so far that it may have taken that atom's site, and left that atom as the interstitial. The two may then cost less apart."], "on HSE06": ["Our DFT code then relaxed the perfect cell and seven of the defect's structures in HSE06, on the same lattice. The perfect cell's atoms moved by up to 0.02 Å, which gained 0.13 eV, and the defect's structures were given the same moves beforehand. The valence-band top and the gap of 5.74 eV are HSE06's by our DFT code for the crystal's own cell, whose atoms were relaxed likewise, but on a k-mesh and with its symmetry kept. That widened the gap by 0.03 eV.", "The study in r²SCAN has these doubts. A charge more negative than −1 would be unusual for this defect, and isn't counted. Its last electrons may be trapped on the host's atoms beside it. Whether a charge more negative than −1 is stable isn't known, since that turns on an energy that this method can't give. The hybrid started only from its structures, so a level beside a charge of −3 isn't settled here either.", "At each structure's end our DFT code searched for a lower electronic state, with the net spin free. The atoms were held in that search, so it can miss a state that is lower only once they have moved. For the states that count it found none more than 0.03 eV lower.", "With r²SCAN, VASP also relaxed the states that are stable or nearly so in a larger supercell, of 192 atoms whose images lie 14.3 Å apart, and corrected them likewise. That changed their energies by +0.07 eV at +3, −0.02 eV at +2, −0.04 eV at +1, −0.05 eV at 0, −0.12 eV at −1, −0.10 eV at −2 and −0.15 eV at −3. HSE06 wasn't run in that cell, and its energies at those charges are given the same changes. Any other charge takes the change of the nearest one that was repeated.", "As the Fermi level rises through the gap, the defect's charge seems to go from +3 to +2, then +1, then −1, then −3. (+3/+2) lies 0.81 eV above the valence-band top and 4.92 eV below the conduction-band bottom. (+2/+1) lies 1.29 eV above the valence-band top and 4.44 eV below the conduction-band bottom. (+1/−1) lies 4.34 eV above the valence-band top and 1.39 eV below the conduction-band bottom. It takes more than one electron at once (negative U), and there the charge 0 lies 0.36 eV higher. (−1/−3) isn't settled, and came out 5.08 eV above the valence-band top and 0.66 eV below the conduction-band bottom. It takes more than one electron at once (negative U), and there the charge −2 lies 0.11 eV higher.", "Counting from the valence-band top, the study from r²SCAN's energies, in HSE06's gap of 5.71 eV on r²SCAN's structure, has (+3/+2) at 0.96 eV; (+2/+1) at 1.42 eV; (+1/−1) at 4.22 eV; (−1/−3) at 4.94 eV. Not all of that study's levels are settled.", "At a charge of +1, it has 6 O at 2.10 to 2.51 Å. At a charge of +2, with one unpaired electron and 55% of the atoms' spin on one Ag and one O, it has 5 O at 2.00 to 2.36 Å. At a charge of +3, it has 4 O at 1.92 to 2.00 Å. At a charge of −1, it has 7 O at 2.31 to 2.79 Å, 3 Zr at 2.48 to 2.75 Å and 1 Hf at 2.69 Å, and one O atom has moved 2.0 Å away from it. At a charge of −3, it has 4 O at 2.33 to 2.84 Å, 2 Hf at 2.46 to 2.57 Å and 1 Zr at 2.52 Å, and one O atom has moved 2.8 Å away from it.", "The defect's own relaxation in HSE06 gained 0.05 eV at +3, 0.03 eV at +2, 0.02 eV at +1, 0.02 eV at 0, 0.02 eV at −1, 0.03 eV at −2 and 0.03 eV at −3.", "The following capture's numbers are only for information, and aren't settled, since one of its two states isn't counted as stable. At a charge of −1 the defect can capture a hole from the valence-band top, which frees 3.98 eV. The atoms then rearrange, by 34.5 amu^½ Å in mass-weighted distance, and give 1.29 eV to phonons, so the emission peaks at 2.69 eV. Of that relaxation, 0.31 eV is the correction for the cell's size, mostly for the ions' polarisation beyond it. The motion and its forces are only those within the cell. An atom moves by 1.5 Å or more, even to the nearest copy of the final structure. Any error in HSE06's gap passes into these energies. So this capture's relaxation probably includes a step from one well to another, which one pair of parabolas doesn't describe, and no phonon energy, Huang–Rhys factor, barrier or width is given. This capture is at the level (0/−1), 3.98 eV above the valence-band top and 1.76 eV below the conduction-band bottom. That isn't among the levels above, since the state at a charge of 0 misses being stable by 0.36 eV where it comes nearest. In that state, with one unpaired electron and 44% of the atoms' spin on one Zr and one Ag, it has 6 O at 2.22 to 2.67 Å and 2 Hf at 2.59 Å, and one O atom has moved 0.7 Å away from it.", "Where Ag has a partly filled d or f shell, its levels are less sure, since its starting structures and spins come from semilocal functionals, and a hybrid too can misplace such a shell.", "HSE06 often makes so wide a gap too narrow, by a few tenths of an eV or, in the widest, by over 2 eV, so levels may lie further from one edge or both than is given, and one just inside the true gap may be missed.", "At a charge of −1 and −3 it has pushed one O so far that it may have taken that atom's site, and left that atom as the interstitial. The two may then cost less apart."], "on DD-RSH-CAM": ["Our DFT code then relaxed the perfect cell and seven of the defect's structures in DD-RSH-CAM, on the same lattice. The perfect cell's atoms moved by up to 0.06 Å, which gained 0.25 eV, and the defect's structures were given the same moves beforehand. The valence-band top and the gap of 6.72 eV are DD-RSH-CAM's by our DFT code for the crystal's own cell, whose atoms were relaxed likewise, but on a k-mesh and with its symmetry kept. That widened the gap by 0.06 eV. DD-RSH-CAM's share of exact exchange falls from 100% at short range to 20% at long range, which is the inverse of the crystal's electronic permittivity, and is half way between at 0.3 Å. Where a band edge is made of d levels whose shell isn't full, DD-RSH-CAM's gap can be far too wide: by 1 to 3 eV in the monoxides from MnO to NiO (Liu et al., 2020, J. Phys.: Condens. Matter 32, 015502). In our tests it is 0.7 eV too wide in TiO₂, whose shell is empty, and in LiCoO₂, whose cobalt has no moment, it is 6.5 eV where HSE06 gives 4.2.", "The study in r²SCAN has these doubts. A charge more negative than −1 would be unusual for this defect, and isn't counted. Its last electrons may be trapped on the host's atoms beside it. Whether a charge more negative than −1 is stable isn't known, since that turns on an energy that this method can't give. The hybrid started only from its structures, so a level beside a charge of −3 isn't settled here either.", "At each structure's end our DFT code searched for a lower electronic state, with the net spin free. The atoms were held in that search, so it can miss a state that is lower only once they have moved. For the states that count it found none more than 0.03 eV lower.", "With r²SCAN, VASP also relaxed the states that are stable or nearly so in a larger supercell, of 192 atoms whose images lie 14.3 Å apart, and corrected them likewise. That changed their energies by +0.07 eV at +3, −0.02 eV at +2, −0.04 eV at +1, −0.05 eV at 0, −0.12 eV at −1, −0.10 eV at −2 and −0.15 eV at −3. DD-RSH-CAM wasn't run in that cell, and its energies at those charges are given the same changes. Any other charge takes the change of the nearest one that was repeated.", "As the Fermi level rises through the gap, the defect's charge seems to go from +3 to +2, then +1, then −1, then −3. (+3/+2) lies 1.26 eV above the valence-band top and 5.47 eV below the conduction-band bottom. (+2/+1) lies 1.85 eV above the valence-band top and 4.87 eV below the conduction-band bottom. (+1/−1) lies 5.08 eV above the valence-band top and 1.64 eV below the conduction-band bottom. It takes more than one electron at once (negative U), and there the charge 0 lies 0.34 eV higher. (−1/−3) isn't settled, and came out 5.78 eV above the valence-band top and 0.94 eV below the conduction-band bottom. It takes more than one electron at once (negative U), and there the charge −2 lies 0.14 eV higher.", "Counting from the valence-band top, the study from r²SCAN's energies, in HSE06's gap of 5.7 eV, has (+3/+2) at 0.96 eV; (+2/+1) at 1.42 eV; (+1/−1) at 4.22 eV; (−1/−3) at 4.94 eV. That puts (+3/+2) 4.74 eV, (+2/+1) 4.28 eV, (+1/−1) 1.49 eV and (−1/−3) 0.76 eV below HSE06's conduction-band bottom. Not all of that study's levels are settled.", "At a charge of +1, it has 6 O at 2.11 to 2.46 Å. At a charge of +2, with one unpaired electron and 54% of the atoms' spin on one Ag and one O, it has 5 O at 2.00 to 2.36 Å. At a charge of +3, it has 5 O at 1.92 to 2.34 Å. At a charge of −1, it has 7 O at 2.31 to 2.76 Å, 3 Zr at 2.50 to 2.76 Å and 1 Hf at 2.71 Å, and one O atom has moved 1.9 Å away from it. At a charge of −3, it has 3 O at 2.32 to 2.48 Å, 2 Hf at 2.47 to 2.58 Å and 1 Zr at 2.53 Å, and one O atom has moved 2.8 Å away from it.", "The defect's own relaxation in DD-RSH-CAM gained 0.16 eV at +3, 0.09 eV at +2, 0.04 eV at +1, 0.04 eV at 0, 0.09 eV at −1, 0.11 eV at −2 and 0.12 eV at −3.", "The following capture's numbers are only for information, and aren't settled, since one of its two states isn't counted as stable. At a charge of −1 the defect can capture a hole from the valence-band top, which frees 4.74 eV. The atoms then rearrange, by 34.7 amu^½ Å in mass-weighted distance, and give 1.34 eV to phonons, so the emission peaks at 3.40 eV. Of that relaxation, 0.31 eV is the correction for the cell's size, mostly for the ions' polarisation beyond it. The motion and its forces are only those within the cell. An atom moves by 1.5 Å or more, even to the nearest copy of the final structure. Any error in DD-RSH-CAM's gap passes into these energies. So this capture's relaxation probably includes a step from one well to another, which one pair of parabolas doesn't describe, and no phonon energy, Huang–Rhys factor, barrier or width is given. This capture is at the level (0/−1), 4.74 eV above the valence-band top and 1.98 eV below the conduction-band bottom. That isn't among the levels above, since the state at a charge of 0 misses being stable by 0.34 eV where it comes nearest. In that state, with one unpaired electron and 46% of the atoms' spin on one Zr and one Ag, it has 6 O at 2.22 to 2.65 Å and 2 Hf at 2.61 Å, and one O atom has moved 0.7 Å away from it.", "Where Ag has a partly filled d or f shell, its levels are less sure, since its starting structures and spins come from semilocal functionals, and a hybrid too can misplace such a shell.", "At a charge of −3 it has pushed one O so far that it may have taken that atom's site, and left that atom as the interstitial. The two may then cost less apart."]}, "run_times": ["HSE06 single point, with a search for lower states, in our DFT code, 2 runs (96 to 97 atoms): 774 to 4,052 s each on 8 vCPUs (AMD EPYC, Intel Xeon).", "HSE06 relaxation, with a search for lower states, in our DFT code, 9 runs (96 to 97 atoms): 505 to 5,356 s each on 8 vCPUs (AMD EPYC, Intel Xeon).", "HSE06 band edges of the host in our DFT code (12 atoms): 17 s on 16 vCPUs (AMD EPYC).", "HSE06 relaxation of the host's own cell in our DFT code (12 atoms): 60 s on 8 vCPUs (Intel Xeon).", "HSE06 band edges of the host in our DFT code (12 atoms): 54 s on 8 vCPUs (Intel Xeon).", "DD-RSH-CAM single point, with a search for lower states, in our DFT code, 2 runs (96 to 97 atoms): 1,252 to 2,090 s each on 8 vCPUs (AMD EPYC, Intel Xeon).", "DD-RSH-CAM relaxation, with a search for lower states, in our DFT code, 9 runs (96 to 97 atoms): 1,147 to 13,763 s each on 8 vCPUs (AMD EPYC, Intel Xeon).", "DD-RSH-CAM band edges of the host in our DFT code (12 atoms): 31 s on 16 vCPUs (AMD EPYC).", "DD-RSH-CAM relaxation of the host's own cell in our DFT code (12 atoms): 119 s on 8 vCPUs (AMD EPYC).", "DD-RSH-CAM band edges of the host in our DFT code (12 atoms): 67 s on 8 vCPUs (AMD EPYC).", "HSE06 single point of a reference in our DFT code (1 atoms): 16 s on 8 vCPUs (AMD EPYC).", "r²SCAN single point, with a search for lower states, in our DFT code, 6 runs (96 to 97 atoms): 56 to 317 s each on 8 vCPUs (AMD EPYC, Intel Xeon).", "r²SCAN single point of a reference in our DFT code (1 atoms): 4 s on 8 vCPUs (AMD EPYC).", "G₀W₀ of the host in our DFT code (12 atoms): 27 s on 16 vCPUs (AMD EPYC).", "G₀W₀ of a doped supercell in our DFT code, 4 runs (97 atoms): 104 to 136 s each on 16 vCPUs (AMD EPYC, Intel Xeon)."]}